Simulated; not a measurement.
{"formula": "RbSr2NpO6", "space_group": "P2_1/c", "property": "orbital make-up of the electronic states", "method": {"name": "r²SCAN, with Löwdin's projections of the states", "program": "our DFT code", "known_error": "In our tests on 61 crystals, our DFT code and VASP agreed within 0.05 eV on a centre and 1 point on a share nine times in ten, but another choice of orbitals often changes a share by 10 to 60% of itself, and typically moves a centre by 0.1 eV, or by 0.3 for an early metal's d and 0.7 for a metal's p."}, "notes": ["Our DFT code projects the states on free atoms' orbitals, made orthogonal by Löwdin's method, and our own script averages over energy, so counts and shares are approximate.", "A shell's centre is the mean energy of the middle 80% of its filled states, over all its element's atoms, and its marks are the means around their 10% and 90% points. Its count includes its share of the bonds, so a formally empty shell has one too.", "What a shell has below the lowest energy that is counted, as in the 2s bands of N, O and F, is left out, so its count can be short.", "Energies are from the valence-band top, and states are counted down to −12 eV, or −17 for Rb 4p. A shell may have gaps between its marks, so its centre is a mean and needn't be a level. Weight in a distant band can pull a mark far out, and the centre too.", "In reality the 5f states of Np are much changed by spin–orbit coupling and by correlation, which are left out, so their figures are only a rough guide.", "The shares of the highest filled and the lowest empty state are means over any states that are degenerate with them. Those within 0.3 eV can differ, since a flatter band nearby can outweigh that state.", "The rest of the states lies in shells that aren't named, such as most elements' outer s, or in no orbital, as between the atoms. Most metals' empty p shells aren't projected on, so their neighbours' counts and shares take in part of that weight.", "The empty d shell of Sr is projected on for the shares, and not for the counts.", "The d shells of Sr and Np are wide enough to take in part of the neighbours' states, so their weight in the filled states can be too high.", "These states are calculated without spin–orbit coupling, which would split Rb 4p.", "The remaining notes are on the crystal's structure and ground state.", "Where empty 5f levels set the gap, that in r²SCAN can be far narrower than a hybrid functional's, and we haven't tested it against measurement.", "With spin–orbit coupling a gap in r²SCAN is usually too narrow, so it needn't be nearer the real one than the gap without."], "values": {"filled_shells": {"Rb 4p": {"electrons_per_atom": 6.0, "centre_eV": -9.41, "lower_mark_eV": -9.5, "upper_mark_eV": -9.2}, "Np 6d": {"electrons_per_atom": 1.8, "centre_eV": -2.97, "lower_mark_eV": -3.3, "upper_mark_eV": -2.6}, "Np 5f": {"electrons_per_atom": 3.5, "centre_eV": -1.83, "lower_mark_eV": -2.5, "upper_mark_eV": -0.4}, "O 2p": {"electrons_per_atom": 4.8, "centre_eV": -1.72, "lower_mark_eV": -3.1, "upper_mark_eV": -0.3}}, "shares_within_0.3_eV_of_the_valence_band_top_percent": {"O 2p": 78, "Np 5f": 10, "Sr 4d": 3, "the rest": 9}, "shares_within_0.3_eV_of_the_conduction_band_bottom_percent": {"Np 5f": 99, "O 2p": 1}, "shares_of_the_highest_filled_state_percent": {"O 2p": 82, "Np 5f": 9, "Sr 4d": 1, "the rest": 8}, "shares_of_the_lowest_empty_state_percent": {"Np 5f": 98, "Sr 4d": 1, "O 2p": 1}}, "structure": {"cell": {"a": 6.039, "b": 6.48, "c": 10.757, "beta": 123.39}, "sites": [["Rb", "2a", 0, 0, 0], ["Sr", "4e", 0.2148, 0.0186, 0.7204], ["Np", "2d", 0.5, 0, 0.5], ["O", "4e", 0.2018, 0.1481, 0.4886], ["O", "4e", 0.2208, 0.7118, 0.8621], ["O", "4e", 0.4552, 0.1508, 0.3222]], "relaxed_in": "r²SCAN", "starting_structure": "a calculated one from the Alexandria database"}, "ground_state": {"method": "r²SCAN", "program": "our DFT code", "energy_above_hull_meV_per_atom": 27, "magnetic_order": "none"}, "notes_on_the_results": {"notes": ["The highest energy at which Rb 4p holds most of the states is −9.20 eV, and the next band begins 5.70 eV above that."]}, "run_times": {"this_property": ["Our DFT code, r²SCAN single point with density of states, 2 runs (20 atoms, 48 k-points, 567-point k-mesh for the density of states): 34 to 54 s each on 16 vCPUs.", "Of these, the runs added for the analysis of the shells (methods run: r²SCAN) used 14 vCPU-minutes.", "Of these, the runs added for the analysis of the band edges (methods run: r²SCAN) used 9.1 vCPU-minutes.", "A calculation may also rest on runs that weren't added for it."]}}